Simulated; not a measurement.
{"formula": "Sc2CoInC", "space_group": "P4/mmm", "property": "orbital make-up of the electronic states", "method": {"name": "r²SCAN, with Löwdin's projections of the states", "program": "our DFT code", "known_error": "In our tests on 61 crystals, our DFT code and VASP agreed within 0.05 eV on a centre and 1 point on a share nine times in ten, but another choice of orbitals often changes a share by 10 to 60% of itself, and typically moves a centre by 0.1 eV, or by 0.3 for an early metal's d and 0.7 for a metal's p."}, "notes": ["Our DFT code projects the states on free atoms' orbitals, made orthogonal by Löwdin's method, and our own script averages over energy, so counts and shares are approximate.", "A shell's centre is the mean energy of the middle 80% of its filled states, over all its element's atoms, and its marks are the means around their 10% and 90% points. Its count includes its share of the bonds, so a formally empty shell has one too.", "Energies are from the Fermi level, and states are counted down to −12 eV, or −17 for Sc 3d, In 5s, In 5p and C 2p. A shell may have gaps between its marks, so its centre is a mean and needn't be a level. Weight in a distant band can pull a mark far out, and the centre too.", "Densities of states are of both spins, and are converged to about 5%, except beside narrow peaks and in dips. Those at the Fermi level are averaged over about 0.1 eV, so beside a steep edge they take in its tail.", "The rest of the states lies in shells that aren't named, such as most elements' outer s, or in no orbital, as between the atoms. Most metals' empty p shells aren't projected on, so their neighbours' counts and shares take in part of that weight.", "The d shell of Sc is wide enough to take in part of the neighbours' states, so its weight in the filled states and at the Fermi level can be too high.", "These states are calculated without spin–orbit coupling, which would split In 5p.", "The remaining notes are on the crystal's structure and ground state.", "r²SCAN puts the magnetic metals Cr, Fe and Co too low in energy beside many of their compounds, so one that has been made can seem unstable, most of all where that element is among its competing phases.", "r²SCAN can give a metal moments that are too large, or that the real one lacks, and can choose the wrong order."], "values": {"filled_shells": {"Sc 3d": {"electrons_per_atom": 1.9, "centre_eV": -2.34, "lower_mark_eV": -6.8, "upper_mark_eV": -0.5}, "Co 3d": {"electrons_per_atom": 7.6, "centre_eV": -2.7, "lower_mark_eV": -4.6, "upper_mark_eV": -1.0}, "In 5s": {"electrons_per_atom": 1.3, "centre_eV": -6.25, "lower_mark_eV": -7.2, "upper_mark_eV": -3.5}, "In 5p": {"electrons_per_atom": 2.6, "centre_eV": -2.29, "lower_mark_eV": -4.9, "upper_mark_eV": -0.8}, "C 2p": {"electrons_per_atom": 3.5, "centre_eV": -3.48, "lower_mark_eV": -5.4, "upper_mark_eV": -1.3}}, "states_at_the_fermi_level_per_eV_per_atom": 0.48, "mean_states_per_eV_per_atom_in_ranges_from_the_fermi_level": {"−1.5 to 0 eV": 0.59, "−0.3 to 0 eV": 0.35, "0 to 0.3 eV": 0.61, "0 to 1.5 eV": 0.77}, "shares_at_the_fermi_level_percent": {"Sc 3d": 47, "Co 3d": 28, "In 5p": 13, "C 2p": 6, "In 5s": 1, "the rest": 5}, "states_at_the_fermi_level_per_eV_per_atom_of_its_element": {"Sc 3d": 0.57, "Co 3d": 0.68, "In 5s": 0.02, "In 5p": 0.32, "C 2p": 0.15}}, "structure": {"cell": {"a": 4.59, "c": 3.835}, "sites": [["Sc", "2e", 0, 0.5, 0.5], ["Co", "1a", 0, 0, 0], ["In", "1c", 0.5, 0.5, 0], ["C", "1b", 0, 0, 0.5]], "relaxed_in": "r²SCAN", "starting_structure": "a calculated one from the Alexandria database"}, "ground_state": {"method": "r²SCAN", "program": "our DFT code", "energy_above_hull_meV_per_atom": 83, "magnetic_order": "antiferromagnetic"}, "notes_on_the_results": {"notes": ["Within 1.5 eV of the Fermi level the density of states, per eV and atom and averaged over about 0.1 eV, is highest (1.44) at +1.40 eV. Within 1.5 eV of the Fermi level it is lowest (0.31) at −0.35 eV."]}, "run_times": {"this_property": ["Our DFT code, r²SCAN single point with density of states (10 atoms, 288 k-points, 1,666-point k-mesh for the density of states, spin-polarised): 28 s on 16 vCPUs (AMD EPYC)."]}}